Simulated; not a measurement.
{"series": "Loss of NMe2 from MCl(NMe2) as a radical, in the gas", "what_changes": "the central atom, M", "about": "These values are gathered from the members' own records, and the series may have further members that aren't given here. A pair of members is compared in the methods that have both. The methods disagree on it if two put it in opposite orders, each by more than any stated margin, and it's otherwise too close to tell if one is within that margin. Signs are counted likewise. A percentage is null where the mean size is within the margin. Agreement between methods doesn't show that they're right.", "quantities": [{"quantity": "the reaction's enthalpy at 298 K, in kJ/mol", "methods_and_checks": ["Single points, in Gaussian bases, on PBE0-D3(BJ) structures, with shared vibrational and spin–orbit terms. CCSD(T) is in a triple-zeta basis, with MP2's correction to quadruple zeta. A member may never have been made. The check that follows covers only the members that are marked as within it. On 36 measured main-group bond enthalpies (nearly all to H, halogens or alkyls, and none of them to Ga or In), ωB97M-V is off by a mean of 10 kJ/mol (3.1%), and passes the marks that were set beforehand."], "members": [{"member": "MgCl(NMe2)", "ωB97M-V": 281.0, "PBE0-D3(BJ)": 256.3, "r²SCAN-D4": 248.8, "ωB97M(2)": 270.3, "CCSD(T)": 283.7}, {"member": "ZnCl(NMe2)", "ωB97M-V": 275.1, "PBE0-D3(BJ)": 260.2, "r²SCAN-D4": 254.6, "ωB97M(2)": 285.7, "CCSD(T)": 297.4}, {"member": "SeCl(NMe2)", "ωB97M-V": 225.2, "PBE0-D3(BJ)": 224.7, "r²SCAN-D4": 216.0, "ωB97M(2)": 240.1, "CCSD(T)": 234.2}, {"member": "TeCl(NMe2)", "note": "TeCl has a degenerate ground state, whose spin–orbit lowering (about 22 kJ/mol to first order) is treated only roughly, and may be missed in part or wholly. Every method shares that error.", "ωB97M-V": 188.4, "PBE0-D3(BJ)": 187.6, "r²SCAN-D4": 176.9, "ωB97M(2)": 204.2, "CCSD(T)": 200.2}], "agreement": {"margin": 4.0, "all methods": {"on_each_member's_sign": {"agree": 4, "disagree": 0}, "on_each_pair's_order": {"agree": 5, "disagree": 1}}, "PBE0-D3(BJ) against ωB97M-V": {"on_each_member's_sign": {"agree": 4, "disagree": 0}, "on_each_pair's_order": {"agree": 5, "disagree": 0, "too_close_to_tell": 1}, "mean_difference": -10.2, "mean_absolute_difference_as_percent_of_the_mean_size": 4.2, "mean_absolute_difference_in_changes_between_members_as_percent_of_their_mean_size": 26.5}, "r²SCAN-D4 against ωB97M-V": {"on_each_member's_sign": {"agree": 4, "disagree": 0}, "on_each_pair's_order": {"agree": 5, "disagree": 1}, "mean_difference": -18.4, "mean_absolute_difference_as_percent_of_the_mean_size": 7.6, "mean_absolute_difference_in_changes_between_members_as_percent_of_their_mean_size": 23.8}, "ωB97M(2) against ωB97M-V": {"on_each_member's_sign": {"agree": 4, "disagree": 0}, "on_each_pair's_order": {"agree": 5, "disagree": 1}, "mean_difference": 7.65, "mean_absolute_difference_as_percent_of_the_mean_size": 5.4, "mean_absolute_difference_in_changes_between_members_as_percent_of_their_mean_size": 25.6}, "CCSD(T) against ωB97M-V": {"on_each_member's_sign": {"agree": 4, "disagree": 0}, "on_each_pair's_order": {"agree": 5, "disagree": 1}, "mean_difference": 11.4, "mean_absolute_difference_as_percent_of_the_mean_size": 4.7, "mean_absolute_difference_in_changes_between_members_as_percent_of_their_mean_size": 18.8}}}, {"quantity": "the length of the bond that breaks, in Å", "methods_and_checks": ["Relaxed in PBE0-D3(BJ), in the DFT code. On 33 measured gas-phase bond lengths, PBE0-D3(BJ) is off by a mean of 0.009 Å (0.5%), and passes the marks that were set beforehand."], "members": [{"member": "MgCl(NMe2)", "PBE0-D3(BJ)": 1.882}, {"member": "ZnCl(NMe2)", "PBE0-D3(BJ)": 1.789}, {"member": "SeCl(NMe2)", "PBE0-D3(BJ)": 1.777}, {"member": "TeCl(NMe2)", "PBE0-D3(BJ)": 1.965}]}]}